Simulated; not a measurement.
{"formula": "CsTlBe2F8", "space_group": "C2/m", "property": "spin–orbit splittings at the band edges", "method": {"name": "r²SCAN with spin–orbit coupling", "program": "dft", "known_error": "In our tests on 11 semiconductors with no atom heavier than tellurium, r²SCAN's split-off energies were typically 5% under the measured ones (in Carrier and Wei, arXiv:cond-mat/0403409), while its gaps are usually too narrow, and its spin splittings have had only one test against measurement (Sakano et al., arXiv:1205.3005)."}, "notes": ["The bands, and so the gap, were made self-consistent with spin–orbit coupling, with no atom moved.", "The crystal has an inversion, which with time reversal keeps every level twofold, so no band's spins are split.", "Coordinates of k are in the reciprocal axes of the conventional cell.", "The remaining notes are on the crystal's structure and ground state.", "The gap of a halide in r²SCAN is typically 25 to 35% too narrow, by our tests."], "values": {"r²SCAN_gap_without_the_coupling_eV": 3.92, "r²SCAN_gap_with_the_coupling_eV": 3.93, "valence_top_at": "near k = (0, 0.58, 0)", "conduction_bottom_at": "Γ", "valence_spin_splitting_meV": 0, "valence_spin_splitting_coefficient_α_eV_Å": 0, "conduction_spin_splitting_meV": 0, "conduction_spin_splitting_coefficient_α_eV_Å": 0}, "structure": {"cell": {"a": 8.258, "b": 5.466, "c": 8.759, "beta": 96.75}, "sites": [["Cs", "2a", 0, 0, 0], ["Tl", "2c", 0, 0, 0.5], ["Be", "4i", 0.3869, 0, 0.6994], ["F", "4i", 0.2629, 0, 0.5481], ["F", "4i", 0.3187, 0, 0.8482], ["F", "8j", 0.0026, 0.2671, 0.3167]], "relaxed_in": "r²SCAN", "starting_structure": "a calculated one from the Alexandria database"}, "ground_state": {"method": "r²SCAN", "program": "dft", "energy_above_hull_meV_per_atom": 29, "magnetic_order": "none"}, "notes_on_the_results": {"notes": ["Without the coupling, neither edge is a threefold level that lies clear of the other bands, so no split-off energy is given."]}, "run_times": {"this_property": ["r²SCAN+SOC single point with band energies (12 atoms, 50 k-points, with a search for the band edges over many further k-points): 13 s on 16 vCPUs (Intel Xeon)."]}}